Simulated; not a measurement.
{"formula": "KNbO3", "space_group": "Amm2", "property": "effective masses", "method": {"name": "r²SCAN without spin–orbit coupling or phonons, as the bare bands' conductivity masses, averaged over each edge's carriers at 300 K", "program": "The DFT code and BoltzTraP2 26.3.1", "known_error": "In our tests against HSE06 with spin–orbit coupling, r²SCAN's mean masses were 8% off for the electrons of 12 semiconductors and 13% off for the holes of nine, which were mostly too light."}, "notes": ["A carrier's mass is the harmonic mean over directions.", "The distance to the next band is the least at one k-point, among the states within 0.1 eV of the edge.", "Coordinates of k are in the reciprocal axes of the conventional cell.", "The remaining notes are on the crystal's structure and ground state.", "The gap in r²SCAN is typically 20 to 30% too narrow, by our tests."], "structure": {"cell": {"a": 3.966, "b": 5.716, "c": 5.742}, "sites": [["K", "2a", 0, 0, 0], ["Nb", "2b", 0.5, 0, 0.4854], ["O", "2a", 0, 0, 0.5226], ["O", "4e", 0.5, 0.2463, 0.2703]], "relaxed_in": "r²SCAN", "starting_structure": "a measured one from the Crystallography Open Database"}, "values": {"electron_mass_mₑ": 0.59, "electron_masses_by_direction_mₑ": {"along a": 0.37, "along c": 0.76, "along b": 0.99}, "electron_density_of_states_mass_mₑ": 0.61, "effective_density_of_conduction_states_at_300_K_per_cm3": 1.2e+19, "conduction_bottom_at": "Γ", "distance_to_the_next_conduction_band_eV": 0.28, "hole_mass_mₑ": 1.9, "hole_masses_by_direction_mₑ": {"along a": 1.3, "along c": 2.4, "along b": 2.6}, "hole_density_of_states_mass_mₑ": 4.5, "effective_density_of_valence_states_at_300_K_per_cm3": 2.4e+20, "valence_top_at": "zone-boundary point k = (0.5, 0, 1)", "distance_to_the_next_valence_band_eV": 0.02}, "ground_state": {"method": "r²SCAN", "program": "dft", "energy_above_hull_meV_per_atom": 0, "magnetic_order": "none"}, "run_times": {"this_property": ["r²SCAN single point with band energies, 5 runs (5 atoms, 128 k-points): from 7 s (bands at 142 k-points) to 12 s (bands at 289 k-points) on 4 vCPUs (AMD EPYC), summing to 45 s.", "BoltzTraP2, band interpolation and Boltzmann transport (5 atoms, 6 bands, 647 irreducible k-points): 10 s on 4 vCPUs (AMD EPYC).", "Together these used 3.7 vCPU-minutes."]}}